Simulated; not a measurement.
{"formula": "InSe2", "space_group": "C2/m", "property": "band gap", "method": {"name": "HSE06, without phonons or spin–orbit coupling, but for the values that name the coupling", "program": "dft"}, "notes": ["Coordinates of k are in the reciprocal axes of the conventional cell."], "values": {"band_gap_eV": 0.86, "gap_type": "indirect", "valence_top_at": "zone-boundary point k = (1, 0, 0)", "conduction_bottom_at": "zone-boundary point k = (0, 0, 0.5)", "least_direct_gap_eV": 1.2, "least_direct_gap_at": "zone-boundary point k = (1, 0, 0)", "band_gap_with_spin_orbit_eV": 0.87}, "structure": {"cell": {"a": 7.285, "b": 3.909, "c": 11.072, "beta": 96.51}, "sites": [["In", "4i", 0.0213, 0, 0.2512], ["Se", "4i", 0.3174, 0, 0.866], ["Se", "4i", 0.4055, 0, 0.4062]], "relaxed_in": "r²SCAN+rVV10", "starting_structure": "a calculated one from the Alexandria database"}, "ground_state": {"method": "r²SCAN+rVV10", "program": "dft", "energy_above_hull_meV_per_atom": 49, "band_gap_eV": 0.49, "magnetic_order": "none"}, "notes_on_the_results": {"notes": ["The gap with spin–orbit coupling is HSE06's, plus the 0.01 eV that the coupling adds to the gap in r²SCAN on this structure."], "on_the_method": {"known_error": "In our tests on 27 semiconductors to which it gave under 1 eV, HSE06 missed the measured gap by 0.2 eV on average."}}, "run_times": {"this_property": ["HSE06 single point with band energies (6 atoms, 98 k-points, bands at 6 k-points): 17 s on 16 vCPUs (AMD EPYC).", "r²SCAN single point, 2 runs (6 atoms): 4 s (60 k-points) and 12 s (288 k-points) on 4 vCPUs (AMD EPYC).", "r²SCAN single point with band energies (6 atoms, 192 k-points, bands at 234 k-points): 9 s on 16 vCPUs (AMD EPYC).", "r²SCAN single point with band energies, 2 runs (6 atoms, 192 k-points): 9 s (bands at 33 k-points) and 12 s (bands at 22 k-points) on 4 vCPUs (AMD EPYC).", "r²SCAN+SOC single point with band energies (6 atoms, 98 k-points, with a search for the band edges over many further k-points): 11 s on 16 vCPUs (AMD EPYC).", "Together these used 12 vCPU-minutes.", "Of these, the runs added for a study of the band edges with spin–orbit coupling (methods run: r²SCAN, r²SCAN+SOC) used 7.8 vCPU-minutes.", "A calculation may also rest on runs that weren't added for it."]}}